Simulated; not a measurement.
{"formula": "LiBaAlP2", "space_group": "C2/m", "property": "effective masses", "method": {"name": "r²SCAN without spin–orbit coupling or phonons, as the bare bands' conductivity masses, averaged over each edge's carriers at 300 K", "program": "The DFT code and BoltzTraP2 26.3.1", "known_error": "In our tests against HSE06 with spin–orbit coupling, r²SCAN's mean masses were 8% off for the electrons of 12 semiconductors and 13% off for the holes of nine, which were mostly too light."}, "notes": ["A carrier's mass is the harmonic mean over directions.", "The distance to the next band is the least at one k-point, among the states within 0.1 eV of the edge.", "Coordinates of k are in the reciprocal axes of the conventional cell."], "values": {"electron_mass_mₑ": 0.41, "electron_masses_by_direction_mₑ": {"along b": 0.16, "at 7° from c": 1.1, "at 7° from the normal to the bc plane": 2.6}, "electron_density_of_states_mass_mₑ": 0.78, "effective_density_of_conduction_states_at_300_K_per_cm3": 1.7e+19, "conduction_bottom_at": "zone-boundary point k = (1, 0, 0)", "distance_to_the_next_conduction_band_eV": 0.89, "hole_mass_mₑ": 0.67, "hole_masses_by_direction_mₑ": {"along b": 0.29, "at 11° from the normal to the ab plane": 1.2, "at 11° from a": 4.5}, "hole_density_of_states_mass_mₑ": 1.6, "effective_density_of_valence_states_at_300_K_per_cm3": 5.2e+19, "valence_top_at": "near k = (0.61, 0, −0.12)", "distance_to_the_next_valence_band_eV": 0.03}, "structure": {"cell": {"a": 13.08, "b": 4.068, "c": 9.894, "beta": 122.26}, "sites": [["Li", "4i", 0.151, 0, 0.4339], ["Ba", "4i", 0.3233, 0, 0.8553], ["Al", "4i", 0.4686, 0, 0.3274], ["P", "4i", 0.0525, 0, 0.8285], ["P", "4i", 0.3391, 0, 0.4252]], "relaxed_in": "r²SCAN", "starting_structure": "a calculated one from the Alexandria database"}, "ground_state": {"method": "r²SCAN", "program": "dft", "energy_above_hull_meV_per_atom": 0, "magnetic_order": "none"}, "notes_on_the_results": {"notes": ["The remaining notes are on the crystal's structure and ground state.", "At its size, the gap in r²SCAN is typically 20 to 40% too narrow, by our tests, and can be under half the real one."]}, "run_times": {"this_property": ["r²SCAN single point with band energies, 3 runs (10 atoms, 48 k-points): from 13 s (bands at 1 k-point) to 19 s (bands at 37 k-points) on 4 vCPUs (Intel Xeon), summing to 48 s.", "r²SCAN single point with band energies, 4 runs (10 atoms, 48 k-points): from 7 s (bands at 264 k-points) to 13 s (bands at 320 k-points) on 16 vCPUs, summing to 36 s.", "BoltzTraP2, band interpolation and Boltzmann transport (10 atoms, 4 bands, 616 irreducible k-points): 42 s on 4 vCPUs (AMD EPYC).", "Together these used 16 vCPU-minutes."]}}